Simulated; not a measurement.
{"step": "WO2F* → WO2* + F*", "face": "W(110)", "about": "Part of a network of reactions for the thermal atomic layer deposition of W on itself. The slab was cut from the crystal at rev-vdW-DF2's lattice (a = 3.172 Å), and is 6.7 Å thick, with its lowest 50% of atoms held. In rev-vdW-DF2's tests of this slab with Cl, CO and an adatom, a finer k-mesh than the energies' moved an energy of adsorption by up to 0.04 eV (2.1%), a wider cell (where the site was the same) by 0.010 eV (0.5%), and more held layers by 0.02 eV (0.8%), where the percentages are of those energies' mean size.", "method": "Plane-wave PAW DFT in our DFT code. rev-vdW-DF2 made the structures and vibrations, from starts that learned potentials proposed, and r²SCAN+rVV10, optB88-vdW and RPBE are single points on those structures. optB88-vdW is close kin to rev-vdW-DF2, so their agreement shows little, and RPBE has no dispersion, so it binds large fragments too weakly. A star marks what is adsorbed. Each fragment is alone in its cell on a clean face, where a film that grows is crowded and rough. Energies are electronic, with no zero-point energy unless they say so. The slab is W64, with its lowest 32 atoms held, in a cell of 1.14 nm² by 22.5 Å, with a dipole correction. Its k-mesh is 3×3 for structures and 3×3 for energies, which are extrapolated from a Gaussian smearing of 0.2 eV. Each energy had a search for lower electronic states. rev-vdW-DF2's also tested for a magnet, and the other methods have spin only where it found one. Wavenumbers are with the slab held still, so by the reduced mass the stretch of a bond to one of its atoms is too low, by up to about half where that atom is much the lighter. Reactants and products are each at their lowest found, and apart, from runs that aren't among those timed here. Atoms count as bonded within 1.22 times the sum of their covalent radii plus 0.1 Å, and hollows of different stacking aren't told apart.", "search": "The learned potential PET-MAD began 18 scans and 40 guesses with the bonds half made, and refined the lowest, which it also tried at 24 other places. Another learned potential climbed from 32 copies of the lowest tops. DFT tried 4 of the lowest paths, and a lower one may exist. Moves between sites and conformers are taken to be faster than the step. One calculator jumped between all these structures, which is the likely cause of any warning on its trajectory's energy.", "known_errors": ["Against 15 barriers of small molecules on Ru, Rh, Ir and NiAl, derived from measurements (three are those of functionals that match molecular beams, one of them RPBE), the mean absolute error was 0.41 eV (46% of the mean size) in rev-vdW-DF2, 0.50 (55%) in r²SCAN+rVV10, 0.35 (39%) in optB88-vdW and 0.16 (18%) in RPBE. On average rev-vdW-DF2 put the 7 from the gas 0.56 eV (77%) too low, the 5 splittings on the surface 0.29 eV (31%) too low and the 3 recombinations 0.28 eV (22%) too high. In rev-vdW-DF2, 29 differences between them of over 0.2 eV (0.87 on average) were 58% off, and 86% had the right sign. So rev-vdW-DF2 missed our pass mark (0.2 eV and 25%, with differences under 50% off and 85% right in sign). RPBE met it. Trends between faces are barely tested. No measured case had a halogen, a precursor or a large ligand, or was on Mo or a silicide.", "In all 26 whole reactions that were checked against tabulated enthalpies (of metal halides, carbonyls and RuO₄), all four methods put the way from the gaseous precursor to the film too far uphill, by a mean 1.6 to 1.9 eV a molecule (47% to 57% of the mean size). Their spread doesn't show this error, and how it's shared among the steps is unknown.", "A random 162 steps were searched again on PET-MAD alone, about three times as hard and from another seed. In rev-vdW-DF2 its top was over 0.1 eV lower (about 14% of a typical barrier) in 24, and that much higher in 11. Only 10 of the lower ones were converged saddles that lead to the products, and those were at most 0.5 eV lower.", "As a test of the program alone, VASP made r²SCAN+rVV10 single points on the same structures for 1099 steps of smaller fragments without spin. Its barriers differed from our DFT code's by a mean 0.004 eV (0.6% of their mean size), and by at most 0.03."], "outcome": "The top is a saddle that was converged on DFT's forces, with a negative curvature along its mode. DFT relaxations from its two sides gave the structures before and after it. Those could stop at 0.05 eV/Å, so either may be a shelf and no true minimum.", "top_above_the_reactants_eV": {"rev-vdW-DF2": 1.24, "r²SCAN+rVV10": 1.31, "optB88-vdW": 1.19, "RPBE": 1.36, "range": "0.17 eV, 13% of their mean size (0.12 eV without RPBE)"}, "reaction_energy_eV": {"rev-vdW-DF2": 0.14, "r²SCAN+rVV10": 0.18, "optB88-vdW": 0.1, "RPBE": 0.16, "range": "0.08 eV, 55% of their mean size (0.08 eV without RPBE)", "signs": "agree"}, "rates": {"about": "By transition-state theory, at kT/h over the highest in free energy of the top and the two sides, with no tunnelling, diffusion or count of equivalent paths. Where two fragments meet, a constant is per site, and is to be multiplied by both coverages. The adsorbate's atoms vibrate harmonically on a rigid slab, with imaginary modes and those under 50 cm⁻¹ raised to that, which understates the entropy of what is loosely bound.", "°C": [200, 300, 400], "forward": {"rev-vdW-DF2_zero_point_change_to_the_top_eV": -0.02, "rev-vdW-DF2_prefactor_over_the_top_at_300_°C_per_s": "2.3e+12", "log10_rate_constant_per_s": {"rev-vdW-DF2": [-0.7, 1.6, 3.2], "r²SCAN+rVV10": [-1.4, 1.0, 2.7], "optB88-vdW": [-0.1, 2.1, 3.6], "RPBE": [-2.0, 0.5, 2.3], "range": [1.9, 1.6, 1.3], "range_without_RPBE": [1.3, 1.1, 0.9]}}, "backward": {"rev-vdW-DF2_zero_point_change_to_the_top_eV": -0.01, "rev-vdW-DF2_prefactor_over_the_top_at_300_°C_per_s": "3.4e+12", "log10_rate_constant_per_s": {"rev-vdW-DF2": [1.0, 3.0, 4.4], "r²SCAN+rVV10": [0.7, 2.7, 4.2], "optB88-vdW": [1.1, 3.1, 4.5], "RPBE": [-0.1, 2.1, 3.6], "range": [1.2, 1.0, 0.9], "range_without_RPBE": [0.4, 0.4, 0.3]}}}, "in_rev-vdW-DF2": {"apart": {"WO2F*": "W to 4 W; O to 1 W; O to 3 W", "WO2*": "W to 4 W; O to 1 W (×2)", "F*": "F to 2 W"}, "along_the_path": {"before": {"eV_against_the_top_on_the_structures_mesh": -0.73, "parting_W1–F2_Å": 1.89, "bonded": "W to 3 W; O to 2 W; O to 1 W"}, "top": {"eV_against_the_top_on_the_structures_mesh": 0.0, "parting_W1–F2_Å": 2.59, "bonded": "W to 4 W; F to 1 W; O to 2 W; O to 1 W"}, "after": {"eV_against_the_top_on_the_structures_mesh": -0.2, "parting_W1–F2_Å": 3.68, "bonded": "W to 3 W; F to 1 W; O to 2 W; O to 1 W"}}, "at_the_top": {"bonds_to_the_slab_Å": {"W1–W(s)": [2.4, 2.66, 2.96, 3.43], "F2–W(s)": [2.03], "O3–W(s)": [2.1, 2.16], "O4–W(s)": [2.0]}, "own_bonds_Å": {"W1–O3": 1.97, "W1–O4": 1.87}, "bader_charge_e": -1.74, "bader_charges_e": {"W1": 1.14, "F2": -0.72, "O3": -1.11, "O4": -1.05}, "work_function_eV": {"clean": 5.02, "with_it": 4.95}, "d_band_centre_of_the_bonded_atoms_when_clean_eV": 0.0, "largest_move_of_a_slab_atom_Å": 0.3, "wavenumbers_cm-1": "89i 92 101 147 177 210 288 385 393 417 516 650", "structure_Å": "W1 0.00 0.00 1.95; F2 2.52 -0.56 2.14; O3 0.93 1.72 1.68; O4 -1.76 -0.56 2.20; W(s) -2.29 -0.86 0.29; W(s) 0.44 -1.02 -0.17; W(s) -0.49 1.81 0.07; W(s) 2.27 1.73 0.06; W(s) 3.16 -0.89 0.23"}}, "run_times": ["a search for a fragment's poses with the learned potential PET-MAD (68 atoms): 251 s on 16 vCPUs (AMD EPYC).", "a search for a step's saddles with the learned potential PET-MAD (68 atoms): 820 s on 16 vCPUs (Intel Xeon).", "rev-vdW-DF2 search for a saddle and its ends in our DFT code, with the learned potential PET-MAD choosing the steps, 2 runs (68 atoms): 1,625 to 1,768 s each on 16 vCPUs (AMD EPYC, Intel Xeon).", "rev-vdW-DF2 relaxation of a slab in our DFT code (64 atoms): 78 s on 16 vCPUs (Intel Xeon).", "rev-vdW-DF2 single point on a slab in our DFT code, with a search for lower electronic states, 3 runs (64 to 68 atoms): 35 to 883 s each on 16 vCPUs (AMD EPYC, Intel Xeon).", "r²SCAN+rVV10 single point on a slab in our DFT code, with a search for lower electronic states, 2 runs (64 to 68 atoms): 196 to 256 s each on 16 vCPUs (Intel Xeon).", "optB88-vdW single point on a slab in our DFT code, with a search for lower electronic states, 2 runs (64 to 68 atoms): 75 to 123 s each on 16 vCPUs (AMD EPYC, Intel Xeon).", "RPBE single point on a slab in our DFT code, with a search for lower electronic states, 2 runs (64 to 68 atoms): 36 to 59 s each on 16 vCPUs (AMD EPYC).", "searches for saddles and their ends with a learned potential, and not DFT (68 atoms): 15 s on one shared H100.", "rev-vdW-DF2 force constants of an adsorbate by finite differences in our DFT code (68 atoms): 639 s on 16 vCPUs (AMD EPYC)."]}